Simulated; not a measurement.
{"formula": "Ca2SiB2O7", "space_group": "P-42_1m", "property": "doping limits", "method": {"name": "r²SCAN supercells of the charged native defects, at one k-point, corrected for their size, and set against HSE06's band edges", "program": "VASP 6.6.1, with our DFT code for the band edges and the permittivity, and pydefect 0.10.1 for the correction", "known_error": "Where two crystals' limits differed by 0.75 eV or more, the one with the lower value had reached the higher measured carrier density in 26 of 26 p-type pairs, mostly against three oxides, and 36 of 47 n-type ones, and in wide gaps the limits can be too hopeful by 0.7 eV or more."}, "notes": ["The limits are from vacancies of Ca, Si, B and O; interstitial Ca, Si, B and O; the antisites O on Ca, O on Si, O on B, Ca on O, Si on O, Si on Ca, Si on B, B on O and B on Si. Net charges are in brackets, with any spin. With its electrons paired, each is taken at its usual charges, or, if it has none, at growing charges of both signs, up to one that is too great for it, and beyond 4 only as far as its ions' full charges lead. Unpaired electrons are tried where one of those states has a level for them. A listed state needn't be the defect's stable one anywhere in the gap, and at a high charge may include carriers that the host traps beside it. The supercell has 96 atoms, and its images lie 10.0 Å apart. There, at one mean-value k-point, away from Γ, VASP relaxed 167 defect structures with PBEsol, and then, with r²SCAN, each defect's best at each charge that it held. A relaxation stops, often at its first step in the second functional, once it is predicted to gain under 4 meV more in the first or 8 meV in the second, and that gain is counted. One that runs out of steps may have up to 50 meV left. The size correction (after Kumagai and Oba) uses a static permittivity of 7.6 to 9.4 by axis.", "A limit is the Fermi level at which the first of these native defects costs nothing, and says nothing of whether a dopant dissolves or is shallow.", "The remaining notes are on the crystal's structure and ground state.", "The gap in r²SCAN is typically 20 to 30% too narrow, by our tests."], "caution": "Some of these results are doubtful; see the notes after them.", "structure": {"cell": {"a": 7.103, "c": 4.806}, "sites": [["Ca", "4e", 0.1604, 0.6604, 0.4895], ["Si", "2a", 0, 0, 0], ["B", "4e", 0.3671, 0.8671, 0.0381], ["O", "2c", 0, 0.5, 0.8413], ["O", "4e", 0.3559, 0.8559, 0.7513], ["O", "8f", 0.0788, 0.1763, 0.813]], "relaxed_in": "r²SCAN", "starting_structure": "a measured one from the Crystallography Open Database"}, "values": {"host_band_gap_eV": 7.72, "p_type_limit_above_valence_band_eV": 1.56, "n_type_limit_below_conduction_band_eV": 2.65, "growth_for_these_limits": "the best for each doping"}, "ground_state": {"method": "r²SCAN", "program": "our DFT code", "energy_above_hull_meV_per_atom": 0, "magnetic_order": "none"}, "notes_on_the_results": {"notes": ["Aligned by the mean electrostatic potential, HSE06's valence-band top lies 0.83 eV below r²SCAN's, and its conduction-band bottom 0.28 eV above r²SCAN's, whose gap is 6.62 eV with the supercell's settings. The chemical potentials are bounded by the crystal's competing phases, calculated in our DFT code with r²SCAN at 0 K, and by O₂ at 1000 K and 1 bar, with free energies from CODATA and the NIST-JANAF tables. Any lower form of its own formula is ignored.", "p-type limit: 1.56 eV, counted from the valence-band top into the gap. With the Fermi level there, Si on B (+) costs nothing. This is in the growth that favours p-type doping most, with chemical potentials, counted from the elements at 0 K, of −5.95 eV for Ca, −7.15 eV for Si, −5.10 eV for B and −1.10 eV for O, in equilibrium with O₂ gas at 1000 K and 1 bar, solid CaB₂O₄ from the Materials Project and solid Ca₂B₂O₅ from the Materials Project.", "In that growth, with the Fermi level at the valence-band top, the formation energies, in the order in which the donors would pin it, are −1.56 eV for Si on B (+), −2.18 eV for the O vacancy (2+), −2.55 eV for interstitial B (3+), −2.56 eV for B on O (5+), −1.22 eV for interstitial Si (4+), −0.93 eV for Ca on O (4+), −0.21 eV for Si on O (6+), 0.00 eV for B on O (4+, spin 1/2), 0.10 eV for Si on Ca (2+), 1.50 eV for Si on O (5+, spin 1/2), 0.99 eV for interstitial Ca (2+), 2.25 eV for Si on O (4+), 2.33 eV for B on O (3+), 2.61 eV for Ca on O (3+, spin 1/2), 2.87 eV for interstitial Si (3+, spin 1/2), 6.35 eV for Si on O (3+, spin 1/2), 4.47 eV for O on Ca (2+), 4.57 eV for O on Si (2+), 2.50 eV for the O vacancy (+, spin 1/2), 5.92 eV for Ca on O (2+), 6.13 eV for B on O (2+, spin 1/2), 3.34 eV for Si on Ca (+, spin 1/2), 9.88 eV for Si on O (2+), 5.00 eV for O on B (+), 5.08 eV for O on Ca (+, spin 1/2), 6.28 eV for O on Si (+, spin 1/2), 6.95 eV for interstitial Ca (+, spin 1/2), 9.27 eV for B on O (+), 11.09 eV for Ca on O (+, spin 1/2) and 13.20 eV for Si on O (+, spin 1/2). For O on Si (4+) there is only a rough estimate from PBEsol, by which it would pin the Fermi level later. Si on B (+) has 4 O at 1.57 to 1.65 Å, where B had 4 O at 1.38 to 1.58 Å.", "n-type limit: 2.65 eV, counted from the conduction-band bottom into the gap. With the Fermi level there, B on Si (−) costs nothing. This is in the growth that favours n-type doping most, with chemical potentials, counted from the elements at 0 K, of −2.91 eV for Ca, −0.47 eV for Si, −0.16 eV for B and −4.33 eV for O, in equilibrium with solid CaSiO₃ from the Materials Project, solid B₆O from the Materials Project and solid CaSi₂B₂O₈ from the Materials Project.", "In that growth, with the Fermi level at the conduction-band bottom, the formation energies, in the order in which the acceptors would pin it, are −2.65 eV for B on Si (−), −4.12 eV for the Ca vacancy (2−), −3.43 eV for interstitial O (2−), −6.47 eV for O on Ca (4−), −4.63 eV for the B vacancy (3−), −5.17 eV for the Si vacancy (4−), −2.51 eV for O on Ca (3−, spin 1/2), −1.09 eV for the B vacancy (2−, spin 1/2), −1.99 eV for O on B (4−, spin 1/2), −2.94 eV for O on Si (6−), −1.08 eV for the Si vacancy (3−, spin 1/2), −1.22 eV for O on Si (5−, spin 1/2), −0.52 eV for B on O (3−), −0.05 eV for O on B (3−), −0.02 eV for O on Si (4−), 0.05 eV for B on O (4−, spin 1/2), 0.86 eV for Si on O (4−), 1.26 eV for Si on O (5−, spin 1/2), 0.55 eV for B on O (2−, spin 1/2), 2.47 eV for Si on O (3−, spin 1/2), 3.23 eV for O on Si (3−, spin 1/2), 2.30 eV for O on Ca (2−), 1.18 eV for interstitial O (−, spin 1/2), 3.18 eV for Si on O (2−), 3.72 eV for O on B (2−, spin 1/2), 6.38 eV for Ca on O (3−, spin 1/2), 2.72 eV for B on O (−), 7.40 eV for Ca on O (2−), 7.79 eV for O on Si (2−), 4.89 eV for Si on O (−, spin 1/2), 6.87 eV for O on Ca (−, spin 1/2), 7.96 eV for O on B (−), 8.78 eV for Ca on O (−, spin 1/2) and 12.57 eV for O on Si (−, spin 1/2). Where a defect costs more at a greater charge, by these energies it never takes that charge with the Fermi level in the gap. For the Ca vacancy (−), a lower form of Ca on O (2−), Ca on O (4−) and Ca on O (5−) there is only a rough estimate from PBEsol, by which each would pin the Fermi level later. B on Si (−) has 4 O at 1.52 Å, where Si had 4 O at 1.64 Å.", "HSE06 often falls short in a gap this wide. DD-RSH-CAM, a hybrid whose exact exchange follows the crystal's screening in r²SCAN, puts the band edges 9.8 eV apart, by our DFT code and without spin–orbit coupling. In oxides that is often 0.5 eV or more too wide. With its edges in place of HSE06's, the same defects would give a p-type limit of 3.01 eV and an n-type limit of 3.26 eV. In our tests on four oxides and nitrides, published n-type limits lay within about 0.2 eV of DD-RSH-CAM's, and three p-type ones between the two hybrids'.", "Interstitial B (4+), O on Ca (4+), O on Ca (3+), O on B (3+), O on B (2+) and Si on Ca (3+) are left out, since each doesn't hold that charge here, and takes electrons from the valence band or from distant atoms. O on B (5−) is left out, since it doesn't hold that charge here, and gives electrons to the conduction band or to distant atoms. Whether a defect holds a charge was tested only in PBEsol or r²SCAN, so a state that is left out might be held with the Fermi level between r²SCAN's band edge and HSE06's."]}, "run_times": {"this_property": ["Our DFT code, r²SCAN single point (24 atoms, 48 k-points): 16 s on 4 vCPUs (Intel Xeon).", "Our DFT code, HSE06 single point with band energies (24 atoms, 36 k-points, bands at 1 k-point): 24 s on 16 vCPUs (AMD EPYC).", "Our DFT code, r²SCAN single point with band energies (24 atoms, 108 k-points, bands at 4 k-points): 21 s on 4 vCPUs (Intel Xeon).", "Our DFT code, r²SCAN DFPT Γ-point phonons, permittivity and Born charges with their ground state (24 atoms, 48 k-points, further k-points of its own for the field's response): 52 s on 16 vCPUs (AMD EPYC).", "pydefect, finite-size charge corrections, 236 runs: 1 to 3 s each on 4 vCPUs, summing to 6.2 min.", "Our DFT code, r²SCAN DFPT permittivity and Born charges with their ground state (24 atoms, 48 k-points, further k-points of its own for the field's response): 13 s on 16 vCPUs (AMD EPYC).", "Our DFT code, RPA@r²SCAN dielectric matrix at one q-point with its ground state (24 atoms, 2 k-points, 1,011 empty bands, 150 eV screening cutoff): 22 s on 16 vCPUs (Intel Xeon).", "Our DFT code, DD-RSH-CAM single point (24 atoms, 36 k-points): 69 s on 16 vCPUs (Intel Xeon Platinum 8259CL).", "Our DFT code, DD-RSH-CAM's screened stand-in single point with band energies (24 atoms, 36 k-points, bands at 1 k-point): 77 s on 16 vCPUs (Intel Xeon).", "Its runs, timed or not, include those on the perfect crystal, and any on an element, but not those behind its hull of competing phases."]}}